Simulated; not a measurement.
{"formula": "La4RhIrAu2", "space_group": "P2/m", "property": "plasma frequency and Fermi velocity", "method": {"name": "r²SCAN", "program": "The DFT code and BoltzTraP2 26.3.1", "known_error": "In our tests on 28 metals, its plasma frequencies missed the measured ones by 13% in the median and were mostly too high, most of all in the magnets Fe and FeSn, at 1.7 and 2.6 times the measured."}, "notes": ["BoltzTraP2 interpolated the bands from 5187 irreducible k-points. The sums over the Fermi surface are at 300 K, without spin–orbit coupling. The plasma frequency is Drude's, unscreened. All electrons are taken to have one mean free path λ, which isn't calculated. Correlations that make electrons heavier are left out."], "structure": {"cell": {"a": 7.302, "b": 4.227, "c": 7.62, "beta": 108.76}, "sites": [["La", "2m", 0.2614, 0, 0.7814], ["La", "2n", 0.2412, 0.5, 0.219], ["Rh", "1a", 0, 0, 0], ["Ir", "1e", 0.5, 0.5, 0], ["Au", "1f", 0, 0.5, 0.5], ["Au", "1g", 0.5, 0, 0.5]], "relaxed_in": "r²SCAN", "starting_structure": "a calculated one from the Alexandria database"}, "values": {"plasma_frequency_eV": 3.36, "rms_fermi_velocity_1e5_m_per_s": 5.19, "resistivity_times_mean_free_path_1e-16_ohm_m2": 24.5, "lowest_plasma_frequency_eV": 3.15, "highest_plasma_frequency_eV": 3.75, "resistivity_times_mean_free_path_along_best_axis_1e-16_ohm_m2": 19.5, "resistivity_times_mean_free_path_along_worst_axis_1e-16_ohm_m2": 28.1}, "ground_state": {"method": "r²SCAN", "program": "dft", "energy_above_hull_meV_per_atom": 38, "magnetic_order": "none"}, "notes_on_the_results": {"notes": ["The plasma frequency is 3.75 eV normal to the ab plane, 3.17 along b and 3.15 along a, with a root mean square of 3.36. On their own k-mesh, these sums have 0.45 states per eV and atom at the Fermi level.", "The resistivity times λ is 19.5 × 10⁻¹⁶ Ω m² at 2° from the normal to the ab plane, 27.8 along b and 28.1 at 2° from a, with a harmonic mean of 24.5."]}, "run_times": {"this_property": ["r²SCAN single point with band energies, 13 runs (8 atoms, 200 k-points): from 11 s (bands at 100 k-points) to 60 s (bands at 927 k-points) on 16 vCPUs (AMD EPYC), summing to 6.2 min.", "BoltzTraP2, band interpolation and Boltzmann transport, 4 runs (8 atoms, 4 bands): from 4 s (100 irreducible k-points) to 16 s (1,853 irreducible k-points) on 4 vCPUs (AMD EPYC), summing to 29 s.", "BoltzTraP2, band interpolation and Boltzmann transport (8 atoms, 4 bands, 5,187 irreducible k-points): 69 s on 32 vCPUs (AMD EPYC).", "Together these used 2.3 vCPU-hours."]}}